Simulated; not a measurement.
{"formula": "La5Pt2Si2", "space_group": "Cmce", "property": "magnetic moments under pressure", "method": {"name": "r²SCAN, from cells of slightly less and more volume with the shape and atoms relaxed, at 0 K", "program": "dft", "known_error": "In our tests of r²SCAN on three strongly magnetic metals, the net moment's fall with pressure was within 12% of the measured one in two of them, but three times too small in YFe₂, and in 29 crystals whose d ln m/d ln V was 1 or more, another meta-GGA found no magnetic order in half, and typically differed by a factor of two in the rest."}, "notes": ["The values leave out spin–orbit coupling."], "caution": "Some of these results are doubtful; see the notes after them.", "structure": {"cell": {"a": 15.563, "b": 7.909, "c": 7.979}, "sites": [["La", "4a", 0, 0, 0], ["La", "16g", 0.1426, 0.1749, 0.3344], ["Pt", "8d", 0.1964, 0, 0], ["Si", "8f", 0, 0.111, 0.6106]], "relaxed_in": "r²SCAN", "starting_structure": "a calculated one from the Alexandria database"}, "values": {"log_moment_slope_with_log_volume": null, "hydrostatic_bulk_modulus_GPa": 65.6}, "ground_state": {"method": "r²SCAN", "program": "dft", "energy_above_hull_meV_per_atom": 48, "magnetic_order": "ferromagnetic"}, "notes_on_the_results": {"notes": ["With 2% less and more volume (steps of 0.02 in ln V), and the shape and atoms relaxed, in the same magnetic order, the pressure changes by +1.37 and −1.26 GPa, which is a bulk modulus of 65.6 GPa. Each 1% of volume changes a by 0.43%, b by 0.26% and c by 0.31%.", "The integral of the spin density's size, which is 0.06 μB per atom, changes by +2.14% when squeezed and by −5.67% when stretched. Those make no single slope, as where the spin state changes. The squeezed side alone gives a d ln m/d ln V of −1.07 and the stretched side −2.83, and neither counts as a result.", "In this method a strain lowers the structure's energy, so it is mechanically unstable, and these results are for it with its symmetry kept.", "The remaining notes are on the crystal's structure and ground state.", "DFT often gives a metal weak moments that the real one lacks, so this one's may not be real."]}, "run_times": {"this_property": ["r²SCAN relaxation in a fixed cell, 6 runs (18 atoms, 200 k-points, spin-polarised): from 86 s (4 steps) to 5.9 min (3 steps) on 16 vCPUs, summing to 22 min."]}}